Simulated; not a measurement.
{"formula": "In2S3", "space_group": "R-3c", "property": "point defect", "of": {"defect": "S on In's site"}, "method": {"name": "r²SCAN supercell at one k-point, searched from several starting structures in PBEsol, corrected for its size, and set against HSE06's band edges", "program": "VASP 6.6.1, with our DFT code for the band edges and the permittivity, and pydefect 0.10.1 for the correction", "known_error": "This sort of defect wasn't checked systematically, but donors' levels deeper than 0.1 eV were 0.4 eV from measured ones on average, and anion vacancies' 0.6 eV; formation energies were 0.5 eV off for Schottky and Frenkel pairs, nearly all in halides, and a like calculation of neutral oxygen vacancies was 0.8 eV off."}, "notes": ["Charges from +3 to −1 were calculated, in a supercell of 50 atoms whose images lie 9.6 Å apart. There, at one mean-value k-point, away from Γ, VASP relaxed 17 defect structures with PBEsol, and then, with r²SCAN, the best at each charge that the defect held. A relaxation stops, often at its first step in the second functional, once it is predicted to gain under 4 meV more in the first or 8 meV in the second, and that gain is counted. One that runs out of steps may have up to 50 meV left. The size correction (after Kumagai and Oba) uses a static permittivity of 17 to 22 by axis.", "The remaining notes are on the crystal's structure and ground state.", "The measured crystal that matches it was made under high pressure, and may be only metastable at normal pressure.", "A real form can lie above another if it is made at high pressure or temperature. DFT can also misrank two forms, as r²SCAN puts rutile above anatase, and hcp Co above bcc."], "caution": "Some of these results are doubtful; see the notes after them.", "values": {"host_band_gap_eV": 1.39, "stable_charges": [1, -1], "further_charges_may_be_stable": true, "transition_levels": [{"charges": "+1/-1", "above_valence_band_eV": 1.28, "below_conduction_band_eV": 0.11}], "formation_energy_with_fermi_level_at_valence_band_top_eV": {"+1": 1.01, "0": 2.29, "-1": 3.57}, "formation_energy_with_fermi_level_in_mid_gap_eV": 1.71, "growth_for_these_energies": {"favours_the_defect": "most", "chemical_potentials_from_elements_at_0_K_eV": {"S": 0.0, "In": -1.86}, "in_equilibrium_with": ["elemental S"]}, "opposite_growth": {"chemical_potentials_from_elements_at_0_K_eV": {"S": -0.81, "In": -0.66}, "in_equilibrium_with": ["solid In₁₁S₁₆ from the Materials Project"], "adds_to_formation_energy_eV": 2.01}}, "structure": {"cell": {"a": 6.6, "c": 17.729}, "sites": [["In", "12c", 0, 0, 0.1456], ["S", "18e", 0.2996, 0, 0.25]], "relaxed_in": "r²SCAN", "starting_structure": "a measured one from the Crystallography Open Database"}, "ground_state": {"method": "r²SCAN", "program": "our DFT code", "energy_above_hull_meV_per_atom": 21, "magnetic_order": "none"}, "notes_on_the_results": {"notes": ["Aligned by the mean electrostatic potential, HSE06's valence-band top lies 0.36 eV below r²SCAN's, and its conduction-band bottom 0.02 eV above r²SCAN's, whose gap is 1.01 eV with the supercell's settings. Unless it is said below, a deep level stays put while those edges move, so its depth changes by that edge's shift.", "The level (+1/−1) takes more than one electron at once, but there the charge 0 lies 0.00 eV higher, so near that a negative U isn't shown.", "At a charge of +1, it has 3 S at 2.07 to 2.33 Å, where In had 6 S at 2.57 to 2.71 Å (of which 3 S are now 2.97 to 3.03 Å away), and lies 0.6 Å off the site. At a charge of −1, it has 3 S at 2.15 to 2.51 Å, where In had 6 S at 2.57 to 2.71 Å (of which 3 S are now 3.57 to 3.60 Å away), and lies 1.2 Å off the site.", "The level (+1/−1) lies so near the conduction-band bottom that the charge −1 may not be stable. Only the nearest neighbours are listed, so longer bonds may be left out.", "The remaining notes are on the crystal's structure and ground state.", "The crystal lies 21 meV per atom above another structure of this formula, a measured one (COD 4000813) in space group I4_1/amd.", "At its size, the gap in r²SCAN is typically 20 to 40% too narrow, by our tests, and can be under half the real one."]}, "run_times": {"this_property": ["Our DFT code, r²SCAN single point (10 atoms, 50 k-points): 3 s on 4 vCPUs (AMD EPYC 9R45).", "Our DFT code, HSE06 single point with band energies (10 atoms, 4×4×4 k-mesh, bands at 2 k-points): 26 s on 16 vCPUs (AMD EPYC).", "Our DFT code, r²SCAN single point with band energies (10 atoms, 108 k-points, bands at 4 k-points): 4 s on 4 vCPUs (AMD EPYC 9R45).", "Our DFT code, r²SCAN DFPT Γ-point phonons, permittivity and Born charges with their ground state (10 atoms, 100 k-points, 8×8×8 k-mesh for the density and further k-points of its own for the field's response): 2.5 min on 4 vCPUs (Intel Xeon 6975P-C).", "pydefect, finite-size charge corrections, 17 runs: 2 to 3 s each on 4 vCPUs, summing to 40 s.", "Its runs, timed or not, include those on the perfect crystal, and any on an element, but not those behind its hull of competing phases."]}}